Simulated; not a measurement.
{"formula": "Sn3Ge", "space_group": "P-4m2", "property": "barrier to an atom's migration", "of": {"atom": "Sn", "mechanism": "interstitial", "path": "the easiest"}, "method": {"name": "r²SCAN in a supercell, on paths from nudged elastic bands in the learned potential PET-MAD", "program": "The DFT code, with UPET 0.3.1 and ASE 3.30 for the paths"}, "notes": ["The barrier is the least energy, above the lowest form of one isolated interstitial, at which the hops that were found join into an endless path. The energy to make the interstitial, its binding to other defects, and zero-point motion are left out.", "The supercell has 64 atoms and repeats every 12.7 Å, with the crystal's lattice held. The interstitial is neutral, since the crystal is a metal.", "The potential's own values, the hops' lengths and the size corrections come from structures that the learned potential PET-MAD relaxed and DFT didn't. The potential was trained on r²SCAN.", "Each energy has its own size correction, for the strain between the defect and its periodic copies, which the potential finds in a cell of 256 atoms.", "The atoms may move in turn, so at the saddle the one that moves farthest needn't be in the bottleneck.", "An element's sites are numbered in the order in which the structure lists them.", "Fixed settings of the search for hops, unless a run says otherwise: BFGS relaxes the defect's forms to 0.015 eV/Å or for 150 steps, whichever comes first. A band starts with 5 to 9 images between its ends, and has springs of 1 eV/Å² and the improved tangent. FIRE moves it to 0.3 eV/Å or for 25 steps, and then, with its top image climbing and looser limits for the others, to 0.04 eV/Å or for 80 steps. A band that passes a resting place is split there. A top image that hasn't settled is then moved on its own, by BFGS. A hop is given up if its ends relax to other places, if over 0.12 eV/Å is left on its top image, or if an atom jumps over 2.2 Å between images. In a larger cell BFGS relaxes each form and saddle to 0.01 eV/Å or for 110 steps, with a saddle kept from moving along its band. Any band still running 120 minutes into the search is stopped, and so is any relaxation at 180 minutes.", "Fixed settings of DFT's correction of a hop: it takes up to 10 quasi-Newton steps, which start from the potential's force constants and move no atom over 0.2 Å. They end once the next is predicted to change the energy by under 0.02 eV, or 0.06 after the last that is allowed, and that change is added. A saddle whose first forces reach 0.15 eV/Å (rms) is also tested by a step off it, if any step is left.", "The values leave out spin–orbit coupling.", "The remaining notes are on the crystal's structure and ground state.", "r²SCAN puts grey tin, the reference for Sn, about 0.1 eV per atom too far below white tin, the metal (against the real difference in Mehl et al., arXiv:2010.07168). So a metal's formation energy can be about 0.1 eV too high for each Sn atom, as our fit to measured intermetallics also finds, with a wide scatter. That changes its energy above the hull only where elemental Sn is a competing phase."], "caution": "Some of these results are doubtful; see the notes after them.", "values": {"barrier_eV": 0.6, "path_crosses_the_crystal": "in all three directions", "hops_calculated_in_DFT": [{"between": "form A and form C", "atoms_move_by_Å": [2.8, 2.69], "saddle_above_the_lowest_form_eV": 0.6}, {"between": "form B and form B", "atoms_move_by_Å": [2.78, 2.76], "saddle_above_the_lowest_form_eV": 0.6}, {"between": "form A and form B", "length_Å": 2.75, "direction": "along ⟨201⟩", "saddle_above_the_lowest_form_eV": 0.81}], "energy_above_the_lowest_form_eV": {"form A": 0.0, "form B": 0.1}, "neighbours_of_the_atom_that_moves_farthest": {"at_the_limiting_saddle": "1 Ge at 2.72 Å and 3 Sn at 2.76 to 2.90 Å", "nearest_other_atom_there": "Ge at 3.62 Å", "nearest_Ge_there_had_they_not_moved": "2.62 Å"}, "size_correction_in_the_barrier_eV": -0.02, "by_the_learned_potential_alone": {"barrier_eV": 0.71, "energies_along_the_limiting_hop_without_size_correction_eV": [0.0, 0.07, 0.39, 0.58, 0.54, 0.64, 0.73, 0.56, 0.46], "limiting_hop_bows_by_Å": 0.1}}, "structure": {"cell": {"a": 4.486, "c": 6.37}, "sites": [["Sn", "1a", 0, 0, 0], ["Sn", "2g", 0, 0.5, 0.266], ["Ge", "1c", 0.5, 0.5, 0.5]], "relaxed_in": "r²SCAN", "starting_structure": "an ordered model of a disordered alloy, made by putting other elements into a structure from the Materials Project or the Crystallography Open Database and relaxing it with the learned potential PET-OMat"}, "ground_state": {"method": "r²SCAN", "program": "dft", "energy_above_hull_meV_per_atom": 40, "magnetic_order": "none"}, "notes_on_the_results": {"notes": ["As the potential relaxes it, without DFT, the interstitial can rest in several forms. Form A is at (0.50, 0.50, 0.00), with 8 Sn at 3.04 to 3.21 Å and 2 Ge at 3.15 to 3.19 Å. Form B, which is 0.05 eV higher, is at (0.50, 0.00, 0.26), with 2 Ge at 2.86 Å and 8 Sn at 2.97 to 3.36 Å. Form C, which is 0.44 eV higher, is at (0.00, 0.00, 0.50), with 6 Sn at 2.92 to 3.26 Å and 4 Ge at 3.21 Å. Form D, which is 0.73 eV higher, is a pair of Sn atoms 3.02 Å apart, in place of one on a site of Sn1.", "For the lowest interstitial and the other form, DFT's energy is that of a structure which the potential relaxed and DFT didn't, since DFT's forces on it were already small.", "In the potential, and before any correction for the cell's size, the limiting hop has a resting place on the way, 0.19 eV below the saddle.", "On the potential's interstitial and saddle, r²SCAN found forces of 0.06 eV/Å (rms). Relaxing the saddle in r²SCAN moved atoms by up to 0.20 Å. That took 1 step for the saddle.", "The limiting hop has another hump, at 0.58 eV in the potential, which DFT didn't calculate, so the barrier may be higher.", "In the supercell the potential has 0.73 eV for the saddle that limits its own easiest path, and on the same structures, with no atom moved, a second potential, PET-OMat, has 0.67 eV.", "The search follows a limited number of forms and hops, and can miss a lower path. Of 9 candidate hops, 7 were followed to a saddle, and 1 of those proved to be several hops in a row."]}, "run_times": {"this_property": ["The learned potential PET-MAD, relaxations and nudged elastic bands for an interstitial's hops (65 atoms, at least 7 paths, minima and saddles relaxed again with 257 atoms): 4.2 min on 16 vCPUs (AMD EPYC).", "The learned potential PET-MAD, finite-difference Hessian to precondition DFT's steps, 5 runs (65 atoms): 43 to 91 s each on 4 vCPUs (AMD EPYC), summing to 6.2 min.", "r²SCAN single point, 8 runs (65 atoms, 45 k-points): 58 s to 10 min each on 16 vCPUs, summing to 30 min.", "Together these used 9.5 vCPU-hours."]}}